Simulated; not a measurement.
{"formula": "Ca2NAt", "space_group": "P6_3/mmc", "property": "relaxed structure and formation energy", "method": {"name": "r²SCAN", "program": "our DFT code", "known_error": "On compounds other than oxides and halides in our tests, it missed measured formation enthalpies by 0.06 eV per atom and volumes by 1.6% on average."}, "notes": ["A learned potential took the relaxation's first steps, and DFT finished it. No distortion of lower symmetry was looked for, except any that an order of spins or orbitals brings, so the crystal may be unstable against one.", "The values with spin–orbit coupling rest on a further run, with no atom moved. All the others leave it out. In our tests on six compounds, our DFT code and VASP differed by 0.01 eV per atom on average in the coupling's effect on the formation energy.", "The hull is built from a list of measured and predicted phases of these elements, in the same method. Most of those were relaxed by a learned potential and then loosely by DFT, which in a few left the potential's cell as it was.", "Nearly all the compounds of At from which the hull is built are copies of like elements' compounds, so a missing competing phase is likelier than usual.", "Spin–orbit coupling, left out unless a result names it, is strong in At. In our r²SCAN tests it raised four astatides' formation energies by 0.2 eV per At atom, lowered KAtF₄'s by as much, and narrowed the astatides' gaps by up to 0.9 eV.", "Astatine has no stable isotope, so this crystal is radioactive.", "The gap in r²SCAN is typically 20 to 30% too narrow, by our tests.", "With spin–orbit coupling a gap in r²SCAN is usually too narrow, so it needn't be nearer the real one than the gap without."], "structure": {"cell": {"a": 3.852, "c": 14.843}, "sites": [["Ca", "4f", "1/3", "2/3", 0.5797], ["N", "2a", 0, 0, 0], ["At", "2c", "1/3", "2/3", 0.25]], "relaxed_in": "r²SCAN", "before_relaxation": {"source": "a guess, made by putting other elements into another crystal's structure, with its cell estimated from like compounds, by learned potentials and a fit to DFT's volumes", "space_group": "P6_3/mmc", "cell": {"a": 3.832, "c": 15.025}, "sites": [["Ca", "4f", "1/3", "2/3", 0.5782], ["N", "2a", 0, 0, 0], ["At", "2c", "1/3", "2/3", 0.25]]}}, "values": {"formation_energy_eV_per_atom": -1.226, "energy_above_hull_meV_per_atom": 0, "band_gap_eV": 2.33, "gap_is_direct": true, "least_direct_gap_eV": 2.33, "density_g_per_cm3": 5.3, "volume_Å3_per_atom": 23.84, "magnetic_order": "none", "formation_energy_with_spin_orbit_eV_per_atom": -1.169, "band_gap_with_spin_orbit_eV": 1.43, "least_direct_gap_with_spin_orbit_eV": 1.43, "dimensions_of_bonding": 3, "is_polar": false, "nearest_neighbours_Å": {"Ca–N": 2.52, "Ca–At": 3.37}, "neighbours": {"Ca": "3 N at 2.52 Å, 3 Ca at 3.25 Å and 3 At at 3.37 Å [CaN₃At₃ octahedron, angles 70 to 100°]", "N": "6 Ca at 2.52 Å", "At": "6 Ca at 3.37 Å"}, "lowest_mixture_of_other_formulas": [{"formula": "Ca3NAt3", "space_group": "C2/m", "share_of_atoms": 0.583, "formation_energy_eV_per_atom": -1.391, "structure_is_by_analogy": true}, {"formula": "Ca3N2", "space_group": "Ia-3", "share_of_atoms": 0.417, "formation_energy_eV_per_atom": -0.953, "structure_is_from": "the Materials Project"}], "energy_above_that_mixture_meV_per_atom": -17}, "notes_on_the_results": {"notes": ["Through its 3 N, Ca shares edges with 3 Ca, and corners with 9 Ca (Ca–N–Ca 100 to 180°). That count leaves out At.", "The formation energy is relative to fcc Ca, N₂ molecules and solid At₂ (a calculated form, as the solid has never been made).", "An estimate puts this formula's other structure higher. It rests on a stored DFT result in our DFT code's r²SCAN.", "The relaxed crystal is itself among the listed phases, one built by analogy with a form of Ca₂NI.", "No moments survive from a start with parallel spins.", "The band gap is direct, at Γ."]}, "run_times": {"relaxation_and_ground_state": ["The learned potential PET-MAD, first guess at the structure, which DFT may not use (8 atoms): 9 s on 4 vCPUs (AMD EPYC).", "Our DFT code, r²SCAN single point, 3 runs (8 atoms): from 9 s (50 k-points) to 28 s (72 k-points, spin-polarised) on 4 vCPUs (Intel Xeon), summing to 53 s.", "Our DFT code, r²SCAN relaxation (8 atoms, 72 k-points, 11 steps): 65 s on 4 vCPUs (Intel Xeon).", "Our DFT code, r²SCAN single point with band energies, 2 runs (8 atoms, 72 k-points): 11 s (bands at 3 k-points) and 20 s (bands at 56 k-points) on 4 vCPUs (Intel Xeon).", "Our DFT code, r²SCAN+SOC single point with band energies (8 atoms, 50 k-points, bands at 8 k-points): 75 s on 4 vCPUs (Intel Xeon).", "Our DFT code, r²SCAN+SOC single point with band energies (8 atoms, 50 k-points, with a search for the band edges over many further k-points): 65 s on 16 vCPUs (Intel Xeon).", "Together these used 33 vCPU-minutes."]}}